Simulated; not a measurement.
{"formula": "BaLaNiO4", "space_group": "I4mm", "property": "optical response and colour of a metal", "method": {"name": "r²SCAN+U (U = 2.4 eV on Ni)", "program": "dft", "known_error": "In our tests on 21 metals, its reflectance near 633 nm missed the measured one by 4 percentage points in the median, but by 19 to 28 in copper, TiN and AuAl₂, and in an earlier test by 38 in VN."}, "notes": ["The spectrum is that of independent particles, without local fields or spin–orbit coupling. The free electrons' damping isn't calculated, but taken as 0.1 eV. The transitions between bands are smeared by 0.1 eV, and their lifetimes, which would smooth peaks and dips, are left out.", "A reflectance is a flat surface's at normal incidence, and the colour is that of its mirror reflection in daylight. They and ε are means over polarisations. The film is free-standing and has that mean ε, and the sunlight is AM1.5G. The sphere is far smaller than the wavelength, and a value for a range is a mean over photon energy. The dip is the lowest clear local minimum from 390 to 750 nm, and its place is only rough.", "These are the figures of the magnetic order that is given, and can change much with that order. The plasma energy and colour can be far off if the moments are false. r²SCAN+U misplaces the f levels of La, so the transitions from or to them are unreliable.", "The lowest plasmon is taken as the first energy at which ε₁ rises through zero with an ε₂ under 2, or under 5 if that zero is sharp. The strongest peak of energy loss can lie far higher.", "The remaining notes are on the crystal's structure and ground state.", "r²SCAN+U can choose the wrong magnetic order, or give one to a crystal that really has none."], "caution": "The crystal's structure or ground state is in some doubt; see the notes after the results.", "structure": {"cell": {"a": 3.912, "c": 12.716}, "sites": [["Ba", "2a", 0, 0, 0], ["La", "2a", 0, 0, 0.2798], ["Ni", "2a", 0, 0, 0.642], ["O", "2a", 0, 0, 0.4714], ["O", "2a", 0, 0, 0.7986], ["O", "4b", 0, 0.5, 0.154]], "relaxed_in": "r²SCAN+U (U = 2.4 eV on Ni)", "starting_structure": "a calculated one from the Alexandria database"}, "values": {"unscreened_plasma_energy_of_free_electrons_eV": 2.09, "least_unscreened_plasma_energy_over_polarisations_eV": 0.64, "polarisation_of_plasmon_and_onset": "across c", "lowest_plasmon_eV": 1.37, "interband_onset_eV": null, "width_of_clear_window_above_plasmon_eV": 0.0, "reflectance_percent": {"450 nm": 16, "550 nm": 12, "633 nm": 14, "650 nm": 15}, "permittivity_at_633_nm": {"ε1": 2.5, "ε2": 2.5}, "dip_in_reflectance": {"wavelength_nm": 500, "reflectance_percent": 11}, "interband_ε2": {"0.5 eV": 4.2, "0.75 eV": 3.1, "1 eV": 4.3, "1.25 eV": 2.9, "1.5 eV": 3.2, "2 eV": 2.2, "3 eV": 1.4, "5 eV": 1.2}, "colour_CIELAB": {"L*": 42, "a*": 6, "b*": -6, "C*": 8}, "sunlight_absorbed_by_an_opaque_piece_percent": 77, "daylight_through_a_10_nm_film_percent": 80, "width_of_hyperbolic_range_eV": 0.46, "absorption_of_a_small_sphere_in_water_um2_per_um3": {"400 to 700 nm": 9.6, "700 to 1350 nm": 14}, "mean_interband_ε2_from_800_to_2500_nm": 3.4}, "ground_state": {"method": "r²SCAN+U", "program": "dft", "energy_above_hull_meV_per_atom": 25, "magnetic_order": "ferromagnetic", "kind_of_order_is_decided_in_this_method": false}, "notes_on_the_results": {"notes": ["The free electrons' plasma energy is 2.09 eV (2.5 across c and 0.6 along c). The plasmon is given for light polarised across c, where the crystal conducts best. With the transitions between bands, the lowest plasmon lies at 1.37 eV, where that polarisation's ε₁ rises through zero and ε₂, with the free electrons' part, is 1.5. By axis, the lowest plasmons are: 1.37 eV across c and none under 8 eV (a zero at 0.19 eV is too damped) along c.", "Up to 8 eV, the mean ε₂ of the transitions between bands has 6 peaks, of which the lowest in energy and the most prominent are 4.3 at 1.0 eV, 3.1 at 2.8 eV, 4.7 at 6.6 eV and 5.2 at 7.6 eV. For light polarised across c, the ε₂ of the transitions between bands is already over 1 at 0.3 eV, the lowest energy that is looked at, so no onset is given. But it falls under 1 higher up. Counting only energies below 5 eV, it stays there longest from 4.07 eV, and that stretch ends at 5.05 eV. It is over 1 at the plasmon, so no clear window, in which it would stay under 1, opens there.", "At 633 nm, by axis, ε is 2.8 + 1.4i across c and 1.8 + 4.7i along c. Depending on the polarisation, it reflects 9% across c and 24% along c, a contrast of 15 points.", "Between 0.5 and 5 eV, a small sphere of it in water absorbs with its most prominent peak at 1.16 eV, where its cross-section for each volume is 25 μm² per μm³ and ε is −2.2 + 2.8i for the polarisation that absorbs most. The sphere's plasmon needs ε₁ near −3.5 and a small ε₂.", "From 0.3 eV, the lowest energy that is looked at, to 0.76 eV the crystal is hyperbolic: ε₁ is negative for one polarisation and positive for another, and in both larger in size than ε₂. The loss matters least at 0.48 eV, where ε is −22 + 12i across c and 7.5 + 0.73i along c. Its upper end is set by the negative ε₁, and just beyond it ε is −5.5 + 5.6i across c.", "The remaining notes are on the crystal's structure and ground state.", "Another structure of this formula, one from our own calculations in space group Cm, lies 20 meV per atom below the crystal.", "The magnetic order is undecided, since the lowest states are too close to rank with confidence.", "The Ni ions lie on a symmetry axis and, by a rough count from the net moment, may have their d level partly filled, and no run started from a Jahn–Teller distortion that alternates from ion to ion. So r²SCAN+U could have missed a gap that needs such a distortion, or an order of the orbitals or charges.", "The crystal comes out as a metal with its U, which suits insulators: a U favours moments, and an order of charges or orbitals that would open a gap can be missed."]}, "run_times": {"this_property": ["r²SCAN+U single point with independent-particle optics (7 atoms, 1,600 k-points, 86 bands, k·p interpolation between the k-points, spin-polarised): 66 s on 16 vCPUs (AMD EPYC)."]}}